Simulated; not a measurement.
{"formula": "CrGeOS", "space_group": "Amm2", "property": "magnetic ground state among collinear orders", "method": {"name": "r²SCAN+rVV10", "program": "dft", "known_error": "On metals of V to Ni other than oxides and halides in our tests, it told rightly whether a magnet has a net moment or is an antiferromagnet in 82 of 96, made strong magnets' net moments 14% too large on average, and gave moments to 13 of 22 that have no magnetic order. Its competing phases and elements may have used any of our builds. Put on one zero, their energies agreed within 0.13 meV per atom in nine of ten, but about one magnetic run in fifty ended in another state."}, "notes": ["The moments are spins alone, and a site's is that within a sphere whose radius is about 0.4 of its atom's shortest bond.", "Plain r²SCAN's moments in the antiferromagnetic metals that we tested were about right where the measured ones are large, but 1 to 2 μB too high where those are about 2 μB or less. Plain r²SCAN also gives moments, small or large, to many metals that have no magnetic order.", "Without a U, r²SCAN+rVV10 can turn an insulating sulfide or selenide with moments into a metal, as r²SCAN did GaV₄S₈ in our tests, though most such metals had no gap in HSE06 either."], "caution": "Some of these results are doubtful; see the notes after them.", "values": {"magnetic_order": "antiferromagnetic", "kind_of_order_is_decided_in_this_method": true, "net_moment_μB_per_formula_unit": 0.0, "site_moments_μB": {"Cr": [2.62, -2.62]}, "list_of_orders": [{"order": "the ground state's order (spins opposed in all of the Cr–Cr pairs at 3.00 Å, all at 3.14 Å, half at 6.75 Å and all at 6.78 Å)", "energy_meV_per_magnetic_atom": -47}, {"order": "spins opposed in half of the Cr–Cr pairs at 3.00 Å, all at 3.14 Å, half at 6.75 Å and none at 6.78 Å", "energy_meV_per_magnetic_atom": -4.6}, {"order": "spins opposed in none of the Cr–Cr pairs at 3.00 Å, none at 3.14 Å, all at 6.75 Å and none at 6.78 Å", "energy_meV_per_magnetic_atom": -2.5}, {"order": "parallel spins", "energy_meV_per_magnetic_atom": 0}]}, "structure": {"cell": {"a": 2.946, "b": 3.163, "c": 12.816}, "sites": [["Cr", "2a", 0, 0, 0], ["Ge", "2b", 0.5, 0, 0.2891], ["O", "2b", 0.5, 0, 0.8886], ["S", "2b", 0.5, 0, 0.5878]], "relaxed_in": "r²SCAN+rVV10", "starting_structure": "a calculated one from the Alexandria database"}, "ground_state": {"method": "r²SCAN+rVV10", "program": "dft", "energy_above_hull_meV_per_atom": 459}, "notes_on_the_results": {"notes": ["By their coarse meshes of k-points, the list's energies can be several meV off.", "Another structure of this formula, one from Alexandria in space group Cm, lies 72 meV per atom below the crystal.", "Spins are opposed in all of the Cr–Cr pairs at 2.95 Å and in all at 3.16 Å. The spins form alternating (111) layers, 2.1 Å apart.", "This is the lowest state found from eight collinear starts. The list's distances and energies, per Cr, are from rougher runs with fewer k-points, on the structure relaxed from parallel spins. With the two compared states relaxed and with the full k-points, this state lies 76 meV per Cr below parallel spins. The list leaves out further states, from +103 up."]}}